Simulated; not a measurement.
{"step": "Ni(tmeda)Cl2* + H* → Ni(tmeda)Cl* + HCl*", "abbreviations": {"tmeda": "tetramethylethylenediamine, C6H16N2"}, "face": "NiSi₂(111)", "about": "Part of a network of reactions for the thermal atomic layer deposition of NiSi2 on itself. The slab was cut from the crystal at rev-vdW-DF2's lattice (a = 5.437 Å), and is 10.9 Å thick, with its lowest 50% of atoms held and Si outermost. In rev-vdW-DF2 it had the lowest surface energy of 18 endings of 9 low-index faces that aren't polar, each in its smallest cell, at chemical potentials midway between those of the film's equilibria with its two neighbouring solids. In rev-vdW-DF2's tests of this slab with Cl, CO and an adatom, a finer k-mesh than the energies' moved an energy of adsorption by up to 0.02 eV (2.5%), a wider cell (where the site was the same) by 0.009 eV (1.1%), and more held layers by 0.01 eV (1.2%), where the percentages are of those energies' mean size.", "method": "Plane-wave PAW DFT in our DFT code. rev-vdW-DF2 made the structures and vibrations, from starts that learned potentials proposed, and r²SCAN+rVV10, optB88-vdW and RPBE are single points on those structures. optB88-vdW is close kin to rev-vdW-DF2, so their agreement shows little, and RPBE has no dispersion, so it binds large fragments too weakly. A star marks what is adsorbed. Each fragment is alone in its cell on a clean face, where a film that grows is crowded and rough. Energies are electronic, with no zero-point energy unless they say so. The slab is Ni48Si96, with its lowest 72 atoms held, in a cell of 1.54 nm² by 30 Å, with a dipole correction. Its k-mesh is 2×2 shifted for structures and 2×2 shifted for energies, which are extrapolated from a Gaussian smearing of 0.2 eV. Each energy had a search for lower electronic states. rev-vdW-DF2's also tested for a magnet, and the other methods have spin only where it found one. Wavenumbers are with the slab held still, so by the reduced mass the stretch of a bond to one of its atoms is too low, by up to about half where that atom is much the lighter. Reactants and products are each at their lowest found, and apart, from runs that aren't among those timed here. For a metal complex that any cycle doses, a whole silane, H2, O2, O3 and N2O, that is only among the forms in which it lands from the gas. Atoms count as bonded within 1.22 times the sum of their covalent radii plus 0.1 Å, and hollows of different stacking aren't told apart.", "search": "The learned potential PET-MAD began 36 scans and 80 guesses with the bonds half made, and refined the lowest. Another learned potential climbed from 32 copies of the lowest tops. DFT tried 2 of the lowest paths, and a lower one may exist. Moves between sites and conformers are taken to be faster than the step. One calculator jumped between all these structures, which is the likely cause of any warning on its trajectory's energy.", "known_errors": ["Against 15 barriers of small molecules on Ru, Rh, Ir and NiAl, derived from measurements (three are those of functionals that match molecular beams, one of them RPBE), the mean absolute error was 0.41 eV (46% of the mean size) in rev-vdW-DF2, 0.50 (55%) in r²SCAN+rVV10, 0.35 (39%) in optB88-vdW and 0.16 (18%) in RPBE. On average rev-vdW-DF2 put the 7 from the gas 0.56 eV (77%) too low, the 5 splittings on the surface 0.29 eV (31%) too low and the 3 recombinations 0.28 eV (22%) too high. In rev-vdW-DF2, 29 differences between them of over 0.2 eV (0.87 on average) were 58% off, and 86% had the right sign. So rev-vdW-DF2 missed our pass mark (0.2 eV and 25%, with differences under 50% off and 85% right in sign). RPBE met it. Trends between faces are barely tested. No measured case had a halogen, a precursor or a large ligand, or was on Mo or a silicide.", "In all 26 whole reactions that were checked against tabulated enthalpies (of metal halides, carbonyls and RuO₄), all four methods put the way from the gaseous precursor to the film too far uphill, by a mean 1.6 to 1.9 eV a molecule (47% to 57% of the mean size). Their spread doesn't show this error, and how it's shared among the steps is unknown.", "A random 162 steps were searched again on PET-MAD alone, about three times as hard and from another seed. In rev-vdW-DF2 its top was over 0.1 eV lower (about 14% of a typical barrier) in 24, and that much higher in 11. Only 10 of the lower ones were converged saddles that lead to the products, and those were at most 0.5 eV lower.", "As a test of the program alone, VASP made r²SCAN+rVV10 single points on the same structures for 1099 steps of smaller fragments without spin. Its barriers differed from our DFT code's by a mean 0.004 eV (0.6% of their mean size), and by at most 0.03."], "outcome": "On the lowest proposed path DFT couldn't converge this step's saddle, so the barrier is only an estimate, which may be too high or too low. The top is no stationary point: DFT relaxed it with its reacting coordinates held where PET-MAD's path was highest, and with springs on any other bond within the adsorbate that was about to part. ", "reaction_energy_eV": {"rev-vdW-DF2": -0.39, "r²SCAN+rVV10": 0.04, "optB88-vdW": -0.24, "RPBE": -0.17, "range": "0.43 eV, 205% of their mean size (0.43 eV without RPBE)", "signs": "differ"}, "in_rev-vdW-DF2": {"apart": {"Ni(tmeda)Cl2*": "Cl to 1 Si (×2)", "H*": "H to 1 Si", "Ni(tmeda)Cl*": "Ni to 1 Ni and 2 Si; N to 1 Si; Cl to 1 Si", "HCl*": "no bond to the slab"}, "at_the_top": {"bonds_to_the_slab_Å": {"Ni1–Si(s)": [2.23], "Ni1–Ni(s)": [2.68], "Cl26–Si(s)": [2.25], "Cl27–Si(s)": [2.24]}, "own_bonds_Å": {"Ni1–N6": 2.13, "C2–N6": 1.48, "N6–C7": 1.48, "N6–C11": 1.48, "C11–C14": 1.51, "C14–N17": 1.47, "N17–C18": 1.47, "N17–C22": 1.47, "Ni1–Cl27": 2.51}, "bader_charge_e": -0.76, "bader_charges_e": {"Ni1": 0.24, "C2": 0.29, "N6": -0.92, "C7": 0.29, "C11": 0.31, "C14": 0.33, "N17": -0.95, "C18": 0.29, "C22": 0.3, "Cl26": -0.57, "Cl27": -0.69}, "work_function_eV": {"clean": 4.74, "with_it": 3.52}, "d_band_centre_of_the_bonded_atoms_when_clean_eV": -2.66, "largest_move_of_a_slab_atom_Å": 0.15, "wavenumbers_cm-1": "1003i 19 39 50 56 70 80 93 99 113 122 126 147 167 191 202 203 222 243 257 265 279 296 305 363 373 431 453 473 490 576 685 774 788 878 913 944 981 1000 1003 1023 1063 1077 1084 1107 1140 1162 1192 1213 1225 1263 1275 1334 1371 1388 1391 1411 1417 1421 1423 1429 1435 1441 1442 1445 1449 1450 1466 2861 2864 2873 2887 2897 2905 2980 2984 2993 2998 3005 3034 3035 3038 3044 3088"}}, "notes": ["Ni(tmeda)Cl2* is taken as it lands from the gas, with no full bond from its Ni to the slab. A form with one may be much lower, and may be the one in which it lands on another face.", "Whatever has over nine atoms other than H is in a wider cell than the rest. Each energy is taken against its own cell's clean slab.", "Past the top further bonds part, to give Ni(tmeda)* + HCl* + Cl*, so the path doesn't end at the equation's products, and any backward rate follows only from detailed balance."], "run_times": ["a search for a fragment's poses with the learned potential PET-MAD (171 atoms): 3,891 s on 16 vCPUs (Intel Xeon).", "a search for a step's saddles with the learned potential PET-MAD (172 atoms): 7,324 s on 16 vCPUs (AMD EPYC).", "rev-vdW-DF2 search for a saddle and its ends in our DFT code, with the learned potential PET-MAD choosing the steps (172 atoms): 11,358 s on 16 vCPUs (AMD EPYC).", "rev-vdW-DF2 relaxation of a slab in our DFT code (144 atoms): 56 s on 16 vCPUs (AMD EPYC).", "rev-vdW-DF2 single point on a slab in our DFT code, with a search for lower electronic states, 3 runs (144 to 172 atoms): 43 to 723 s each on 16 vCPUs (AMD EPYC, Intel Xeon).", "r²SCAN+rVV10 single point on a slab in our DFT code, with a search for lower electronic states, 2 runs (144 to 172 atoms): 229 to 326 s each on 16 vCPUs (AMD EPYC).", "optB88-vdW single point on a slab in our DFT code, with a search for lower electronic states, 2 runs (144 to 172 atoms): 49 to 86 s each on 16 vCPUs (AMD EPYC).", "RPBE single point on a slab in our DFT code, with a search for lower electronic states, 2 runs (144 to 172 atoms): 35 to 61 s each on 16 vCPUs (AMD EPYC).", "searches for saddles and their ends with a learned potential, and not DFT (172 atoms): 25 s on one shared H100.", "rev-vdW-DF2 force constants of an adsorbate by finite differences in our DFT code, 5 runs (172 atoms): 917 to 3,141 s each on 16 vCPUs (AMD EPYC, Intel Xeon)."]}